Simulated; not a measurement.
{"formula": "Ba5SiSb2", "space_group": "Pnma", "property": "electric field gradients and quadrupole couplings", "method": {"name": "r²SCAN+rVV10", "program": "dft", "known_error": "In our tests on 74 crystals, 83 quadrupole couplings of various elements lay typically 10% from the measured ones, and within 25% four times in five, though small ones can be far off."}, "notes": ["The gradients are for atoms at rest. Vzz is the tensor's principal value of largest size. A coupling is the size of eQVzz/h, for the isotope's tabulated quadrupole moment Q (Stone, IAEA, INDC(NDS)-0833, 2021). A site's number counts its element's sites in the structure's order.", "Spin–orbit coupling is left out, which can move the gradients at and beside Sb. In our tests it moved some heavy elements' by next to nothing, and Bi's in Bi₂Se₃ by over half.", "The remaining notes are on the crystal's structure and ground state.", "Without spin–orbit coupling, a narrow gap in r²SCAN+rVV10 of a compound of Sb, Te, Hg or Tl can be too wide as well as too narrow."], "caution": "Some of these results are doubtful; see the notes after them.", "structure": {"cell": {"a": 14.007, "b": 10.414, "c": 8.885}, "sites": [["Ba", "4c", -0.0003, 0.25, 0.0568], ["Ba", "4c", 0.2011, 0.25, 0.6501], ["Ba", "4c", 0.2835, 0.25, 0.1716], ["Ba", "8d", 0.0756, 0.5263, 0.3179], ["Si", "4c", 0.0116, 0.25, 0.4403], ["Sb", "8d", 0.1685, 0.0057, 0.9382]], "relaxed_in": "r²SCAN+rVV10", "starting_structure": "a guess, made by putting other elements into another crystal's structure, and relaxing or resizing it with learned potentials"}, "values": {"sites": {"Ba1": {"Vzz_1e21_V_per_m2": 12.9, "asymmetry": 0.02, "isotope": "137Ba", "quadrupole_coupling_size_MHz": 73.9, "highest_NQR_line_MHz": 36.9}, "Ba2": {"Vzz_1e21_V_per_m2": 7.6, "asymmetry": 0.02, "isotope": "137Ba", "quadrupole_coupling_size_MHz": 43.4, "highest_NQR_line_MHz": 21.7}, "Ba3": {"Vzz_1e21_V_per_m2": 5.62, "asymmetry": 0.92, "isotope": "137Ba", "quadrupole_coupling_size_MHz": 32.1, "highest_NQR_line_MHz": 18.2}, "Ba4": {"Vzz_1e21_V_per_m2": -6.74, "asymmetry": 0.32, "isotope": "137Ba", "quadrupole_coupling_size_MHz": 38.5, "highest_NQR_line_MHz": 19.6}, "Si": {"Vzz_1e21_V_per_m2": 1.83, "asymmetry": 0.66}, "Sb": {"Vzz_1e21_V_per_m2": 4.42, "asymmetry": 0.86, "Vzz_axis": "at 87° to its shortest bond (to Ba)", "isotope": "121Sb", "quadrupole_coupling_size_MHz": 58.0, "highest_NQR_line_MHz": 15.7}}}, "ground_state": {"method": "r²SCAN+rVV10", "program": "dft", "energy_above_hull_meV_per_atom": 0, "magnetic_order": "none"}, "notes_on_the_results": {"notes": ["By Löwdin's projections, Sb's p orbital along the axis of Vzz holds 1.33 electrons, and the two across it 1.33 each on average. These counts move charge from anions to cations, so they compare only between sites with like neighbours, and to about 0.03 electron. In our tests an imbalance of under 0.2 electron followed the gradient poorly.", "Where the asymmetry is near 1, Vzz's sign and axis say little."]}, "run_times": {"this_property": ["r²SCAN+rVV10 single point with electric field gradients (32 atoms, 36 k-points): 32 s on 16 vCPUs (AMD EPYC).", "r²SCAN+rVV10 single point (32 atoms, 36 k-points): 52 s on 16 vCPUs (AMD EPYC).", "Together these used 22 vCPU-minutes."]}}